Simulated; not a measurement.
{"formula": "Ba6Te5Se", "space_group": "C2/m", "property": "Seebeck coefficient against doping and temperature", "of": {"carriers": "electrons"}, "method": {"name": "Boltzmann equation at a constant relaxation time, on HSE06's bands with spin–orbit coupling, as our own script fitted them to its levels and r²SCAN's", "program": "The DFT code and BoltzTraP2 26.3.1", "known_error": "In our only tests with gaps over 1 eV in r²SCAN, on three oxides and TiCoSb, whose gaps reach 2.2 eV, it fell short of all 14 measured coefficients, typically by a third. Our checks add no k-points between the lines that a note describes, so a value can occasionally be off by several times what they show, above all where many bands cross near an edge, as in a supercell."}, "notes": ["Each mass is that of one parabolic band with as many electrons and the same conductivity or Seebeck coefficient.", "The values without an axis are for grains of all orientations side by side. In so low a symmetry the axes are the conductivity's principal ones, which are found anew at each doping and temperature.", "While one sign of carrier conducts, the coefficient depends on how the relaxation time changes with energy, and not on its length. The second set of values has scattering in proportion to the density of states, which in doped crystals missed measurements by more, nearly always falling short, and sometimes had the wrong sign.", "The highest power factor is sought among the dopings of 10¹⁷ to 10²¹ per cm³ that give the coefficient the carriers' own sign, and leave the Fermi level within 0.5 eV of the gap.", "Doping only moves the Fermi level in the static crystal's bands, which is crude at 10²¹ per cm³. Phonon drag and polarons are left out, and whether the crystal can be so doped or so heated isn't calculated.", "The remaining notes are on the crystal's structure and ground state.", "The gap in r²SCAN+rVV10 is typically 20 to 30% too narrow, by our tests.", "With spin–orbit coupling a gap in r²SCAN+rVV10 is usually too narrow, so it needn't be nearer the real one than the gap without."], "values": {"net_doping_per_cm3": [1e+18, 1e+19, 1e+20, 1e+21], "seebeck_coefficient_microvolt_per_K": {"300 K": [-488, -293, -120, -25], "600 K": [-577, -380, -190, -54], "900 K": [-628, -430, -236, -81]}, "seebeck_coefficient_with_scattering_by_density_of_states_microvolt_per_K": {"300 K": [-443, -249, -87, -13], "600 K": [-532, -335, -151, -29], "900 K": [-582, -385, -194, -48]}, "seebeck_coefficient_by_axis_microvolt_per_K": {"best conducting": {"300 K": [-488, -293, -120, -28], "600 K": [-579, -382, -193, -56], "900 K": [-631, -433, -240, -81]}, "second": {"300 K": [-488, -293, -119, -19], "600 K": [-579, -381, -192, -48], "900 K": [-628, -430, -236, -77]}, "third": {"300 K": [-489, -294, -121, -29], "600 K": [-574, -376, -186, -58], "900 K": [-624, -426, -232, -85]}}, "conductivity_over_relaxation_time_1e18_per_ohm_m_s": {"300 K": [0.072, 0.72, 7.1, 60], "600 K": [0.07, 0.7, 6.9, 59], "900 K": [0.068, 0.68, 6.7, 59]}, "conductivity_over_relaxation_time_by_axis_1e18_per_ohm_m_s": {"best conducting": {"300 K": [0.074, 0.74, 7.3, 66], "600 K": [0.072, 0.72, 7.2, 66], "900 K": [0.071, 0.71, 7.0, 65]}, "second": {"300 K": [0.072, 0.71, 7.1, 58], "600 K": [0.07, 0.7, 6.9, 58], "900 K": [0.068, 0.68, 6.7, 57]}, "third": {"300 K": [0.071, 0.71, 7.0, 54], "600 K": [0.069, 0.69, 6.7, 55], "900 K": [0.065, 0.65, 6.4, 55]}}, "undoped_seebeck_coefficient_microvolt_per_K": {"900 K": -359}, "undoped_seebeck_coefficient_with_scattering_by_density_of_states_microvolt_per_K": {"900 K": -458}, "undoped_seebeck_coefficient_by_axis_microvolt_per_K": {"best conducting": {"900 K": -389}, "second": {"900 K": -349}, "third": {"900 K": -337}}, "undoped_conductivity_over_relaxation_time_1e18_per_ohm_m_s": {"900 K": 2.4e-05}, "undoped_conductivity_over_relaxation_time_by_axis_1e18_per_ohm_m_s": {"best conducting": {"900 K": 2.5e-05}, "second": {"900 K": 2.5e-05}, "third": {"900 K": 2.4e-05}}, "undoped_carriers_of_each_sign_per_cm3": {"900 K": 230000000000000.0}, "fermi_level_above_the_conduction_band_bottom_eV": {"300 K": [-0.08, -0.02, 0.07, 0.36], "600 K": [-0.22, -0.1, 0.05, 0.35], "900 K": [-0.37, -0.19, 0.0, 0.34]}, "conductivity_mass_in_electron_masses": {"300 K": [0.39, 0.39, 0.4, 0.47], "600 K": [0.4, 0.4, 0.41, 0.47], "900 K": [0.41, 0.42, 0.42, 0.48]}, "seebeck_mass_in_electron_masses": {"300 K": [0.96, 0.96, 0.97, 0.83], "600 K": [0.96, 0.96, 0.95, 0.91], "900 K": [0.94, 0.94, 0.94, 0.94]}, "highest_power_factor_over_relaxation_time_1e10_W_per_m_K2_s": {"300 K": 10, "600 K": 27, "900 K": 45}, "doping_at_that_power_factor_per_cm3": {"300 K": 8e+19, "600 K": 2e+20, "900 K": 3e+20}, "seebeck_coefficient_at_that_power_factor_microvolt_per_K": {"300 K": -132, "600 K": -145, "900 K": -148}, "gap_of_these_bands_eV": 2.06}, "structure": {"cell": {"a": 8.513, "b": 14.741, "c": 8.51, "beta": 109.49}, "sites": [["Ba", "4i", 0.2583, 0, 0.745], ["Ba", "8j", 0.2434, 0.3381, 0.7448], ["Te", "2a", 0, 0, 0], ["Te", "4g", 0, 0.3308, 0], ["Te", "4h", 0, 0.1664, 0.5], ["Se", "2d", 0, 0.5, 0.5]], "relaxed_in": "r²SCAN+rVV10", "starting_structure": "a calculated one from the Alexandria database"}, "ground_state": {"method": "r²SCAN+rVV10", "program": "dft", "energy_above_hull_meV_per_atom": 9, "magnetic_order": "none"}, "notes_on_the_results": {"notes": ["The bands are r²SCAN's, corrected by a fit to HSE06's own levels at 35 k-points. Near the edges the fit misses a point that is left out of it by about 2 meV, on average.", "The bands have a gap of 2.06 eV, against a gap of 1.74 eV in r²SCAN with spin–orbit coupling.", "Within 0.3 eV of their bottom, the conduction bands have minima at the zone-boundary point k = (0.5, 0.5, −0.5) (2 valleys), at the zone-boundary point k = (0, 1, 0) (one valley) and at a point near k = (0.6, 0, −0.4) (2 valleys, 0.26 eV higher). Here k is in the reciprocal axes of the conventional cell. Valleys with a barrier of under 15 meV between them count as one. Where two bands cross, the interpolation can make the crossing look like a valley.", "The sums count the calculated bands' states within 1.2 eV of the band edges, with BoltzTraP2's limit on the Fermi function's argument (fd._FD_XMAX) set to 60. For the second set, our script finds the mean squared velocity at each energy in bins of 0.005 meV, on up to eight randomly shifted k-meshes.", "BoltzTraP2 interpolated the bands from 1,107 k-points that symmetry leaves distinct, and misses further points near the edges by about 1 meV. The crystal's lattice planes lie up to 8.0 Å apart, so each k-point near a band edge was put on a line of 16 across the zone, at right angles to those planes. As a check, the sums were repeated with lines of half as many, and with a Fourier series that is smoother from one line to the next, each time with other random shifts. That changes the given tables of Seebeck coefficients and conductivities by 3% or less, with a coefficient's size taken as at least 86 μV/K and at most 500.", "The undoped values hang on the gap, and the coefficient above all on the assumption that electrons and holes have the same relaxation time. At 900 K they hold only for a perfect crystal, since a real one's defects can outnumber so few carriers. At 300 and 600 K so few carriers cross the gap that they aren't given."]}, "run_times": {"this_property": ["r²SCAN single point (12 atoms, 3×3×3 k-mesh): 16 s on 4 vCPUs (AMD EPYC).", "r²SCAN single point (12 atoms, 100 k-points): 13 s on 16 vCPUs (AMD EPYC).", "r²SCAN single point with band energies, 3 runs (12 atoms, 3×3×3 k-mesh): from 13 s (bands at 34 k-points) to 22 s (bands at 75 k-points) on 16 vCPUs (AMD EPYC), summing to 50 s.", "r²SCAN+SOC single point with band energies, 8 runs (12 atoms, 3×3×3 k-mesh): from 11 s (bands at 5 k-points) to 2.6 min (bands at 97 k-points) on 16 vCPUs, summing to 9.9 min.", "Gaussian-process model of a hybrid's correction to the bands, 3 runs: 2 to 3 s each on 4 vCPUs (AMD EPYC), summing to 7 s.", "HSE06+SOC single point with band energies, 2 runs (12 atoms, 8 k-points, light settings): 3.3 min (bands at 12 k-points) and 5.3 min (bands at 18 k-points) on 32 vCPUs (Intel Xeon).", "r²SCAN+SOC single point with band energies, 8 runs (12 atoms, 3×3×3 k-mesh): from 57 s to 4.0 min (both of those: bands at 88 k-points) on 16 vCPUs (Intel Xeon), summing to 15 min.", "BoltzTraP2, band interpolation and Boltzmann transport, 3 runs (12 atoms, 14 bands): from 20 s to 25 s (both of those: 1,107 irreducible k-points) on 4 vCPUs (AMD EPYC), summing to 68 s.", "BoltzTraP2, band interpolation and search for valleys (12 atoms, 14 bands, 410 irreducible k-points): 6 s on 4 vCPUs (AMD EPYC).", "Together these used 12 vCPU-hours."]}}